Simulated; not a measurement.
{"formula": "SrCr2SnO6", "space_group": "R3", "property": "magnetic ground state among collinear orders", "method": {"name": "r²SCAN+U (U = 1 eV on Cr)", "program": "dft", "known_error": "On oxides and halides with a U in our tests, it told rightly whether a magnet has a net moment or is an antiferromagnet in 158 of 184, missed measured ordered moments by 0.3 μB on average, and gave an order to 10 of 11 that really have none. Its competing phases and elements may have used one too. Put on one zero, their energies agreed within 0.13 meV per atom in nine of ten, but about one magnetic run in fifty ended in another state."}, "notes": ["The moments are spins alone, and a site's is that within a sphere whose radius is about 0.4 of its atom's shortest bond.", "A label such as Cr1 counts that element's sites, in the structure's order.", "The values with spin–orbit coupling rest on a further run, with no atom moved and the spins started along c. All the others leave it out.", "In our tests on oxides, the gap in r²SCAN with a U missed measured ones by 0.5 eV on average, and was about as often too wide as too narrow."], "caution": "Some of these results are doubtful; see the notes after them.", "values": {"magnetic_order": "antiferromagnetic", "kind_of_order_is_decided_in_this_method": true, "net_moment_μB_per_formula_unit": 0.0, "site_moments_μB": {"Cr1": [2.39, -2.39], "Cr2": [2.44, -2.44]}, "with_spin_orbit": {"sizes_of_spin_moments_μB": {"Cr": 2.41}}, "without_it_on_the_same_k_points": {"sizes_of_spin_moments_μB": {"Cr": 2.42}}, "list_of_orders": [{"order": "the ground state's order (spins opposed in none of the Cr1–Cr2 pairs at 3.83 Å and all at 3.90 Å)", "energy_meV_per_magnetic_atom": -17.4}, {"order": "spins opposed in all of the Cr1–Cr2 pairs at 3.83 Å and all at 3.90 Å", "energy_meV_per_magnetic_atom": -11.0}, {"order": "spins opposed in 1/3 of the Cr1–Cr2 pairs at 3.83 Å and 2/3 at 3.90 Å", "energy_meV_per_magnetic_atom": -10.0}, {"order": "spins opposed in 2/3 of the Cr1–Cr2 pairs at 3.83 Å and 2/3 at 3.90 Å", "energy_meV_per_magnetic_atom": -8.8}, {"order": "parallel spins", "energy_meV_per_magnetic_atom": 0}]}, "structure": {"cell": {"a": 5.349, "c": 13.913}, "sites": [["Sr", "3a", 0, 0, 0], ["Cr", "3a", 0, 0, 0.2347], ["Cr", "3a", 0, 0, 0.7384], ["Sn", "3a", 0, 0, 0.5318], ["O", "9b", 0.0336, 0.3331, 0.8151], ["O", "9b", 0.1134, 0.7613, 0.3072]], "relaxed_in": "r²SCAN+U (U = 1 eV on Cr)", "starting_structure": "a calculated one from the Alexandria database"}, "ground_state": {"method": "r²SCAN+U", "program": "dft", "energy_above_hull_meV_per_atom": 97}, "notes_on_the_results": {"notes": ["By their coarse meshes of k-points, the list's energies can be several meV off.", "Spins are parallel out to 3.83 Å, and opposed in all of the Cr1–Cr2 pairs at 3.89 Å and in none of the Cr1–Cr1 pairs at 5.35 Å. The spins form (001) layers 2.4 Å apart, two up and two down. The pairs that O bridges at over 140° are Cr–O–Cr at 3.89 Å (158°), all opposed.", "This is the lowest state found from nine collinear starts. The list's distances and energies, per Cr, are from rougher runs with fewer k-points, on the structure relaxed from parallel spins. With the two compared states relaxed and with the full k-points, this state lies 18.8 meV per Cr below parallel spins. The list leaves out further states, from −5.4 up."]}}